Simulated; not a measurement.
{"formula": "Ta2NiP", "space_group": "P2_1/m", "property": "orbital make-up of the electronic states", "method": {"name": "r²SCAN, with Löwdin's projections of the states", "program": "our DFT code", "known_error": "In our tests on 61 crystals, our DFT code and VASP agreed within 0.05 eV on a centre and 1 point on a share nine times in ten, but another choice of orbitals often changes a share by 10 to 60% of itself, and typically moves a centre by 0.1 eV, or by 0.3 for an early metal's d and 0.7 for a metal's p."}, "notes": ["Our DFT code projects the states on free atoms' orbitals, made orthogonal by Löwdin's method, and our own script averages over energy, so counts and shares are approximate.", "A shell's centre is the mean energy of the middle 80% of its filled states, over all its element's atoms, and its marks are the means around their 10% and 90% points. Its count includes its share of the bonds, so a formally empty shell has one too.", "Energies are from the Fermi level, and states are counted down to −12 eV, or −17 for Ta 5d and P 3p. A shell may have gaps between its marks, so its centre is a mean and needn't be a level. Weight in a distant band can pull a mark far out, and the centre too.", "Densities of states are of both spins, and are converged to about 5%, except beside narrow peaks and in dips. Those at the Fermi level are averaged over about 0.1 eV, so beside a steep edge they take in its tail.", "The rest of the states lies in shells that aren't named, such as most elements' outer s, or in no orbital, as between the atoms. Most metals' empty p shells aren't projected on, so their neighbours' counts and shares take in part of that weight.", "These states are calculated without spin–orbit coupling, which would split Ta 5d."], "structure": {"cell": {"a": 4.991, "b": 3.481, "c": 6.984, "beta": 110.12}, "sites": [["Ta", "2e", 0.19, 0.25, 0.4242], ["Ta", "2e", 0.1949, 0.25, 0.9238], ["Ni", "2e", 0.638, 0.25, 0.7829], ["P", "2e", 0.6411, 0.25, 0.2845]], "relaxed_in": "r²SCAN", "starting_structure": "a calculated one, made by putting other elements into a structure from the Materials Project or the Crystallography Open Database and relaxing it with the learned potential PET-OMat"}, "values": {"filled_shells": {"Ta 5d": {"electrons_per_atom": 4.2, "centre_eV": -2.92, "lower_mark_eV": -6.9, "upper_mark_eV": -0.7}, "Ni 3d": {"electrons_per_atom": 8.7, "centre_eV": -2.8, "lower_mark_eV": -4.6, "upper_mark_eV": -1.1}, "P 3p": {"electrons_per_atom": 3.7, "centre_eV": -5.59, "lower_mark_eV": -7.6, "upper_mark_eV": -2.1}}, "states_at_the_fermi_level_per_eV_per_atom": 0.43, "mean_states_per_eV_per_atom_in_ranges_from_the_fermi_level": {"−1.5 to 0 eV": 0.66, "−0.3 to 0 eV": 0.45, "0 to 0.3 eV": 0.44, "0 to 1.5 eV": 0.41}, "shares_at_the_fermi_level_percent": {"Ta 5d": 63, "Ni 3d": 28, "P 3p": 3, "the rest": 6}, "states_at_the_fermi_level_per_eV_per_atom_of_its_element": {"Ta 5d": 0.54, "Ni 3d": 0.48, "P 3p": 0.058}}, "ground_state": {"method": "r²SCAN", "program": "our DFT code", "energy_above_hull_meV_per_atom": 0, "magnetic_order": "none"}, "notes_on_the_results": {"notes": ["Within 1.5 eV of the Fermi level the density of states, per eV and atom and averaged over about 0.1 eV, is highest (1.06) at −1.45 eV. Within 1.5 eV of the Fermi level it is lowest (0.26) at +0.70 eV."]}, "run_times": {"this_property": ["Our DFT code, r²SCAN single point with density of states (8 atoms, 480 k-points, 2,660-point k-mesh for the density of states): 30 s on 16 vCPUs (AMD EPYC)."]}}